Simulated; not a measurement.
{"fragment": "CH3CH2O", "formula": "C2H5O", "face": "Ru(0001)", "about": "Part of a network of reactions for the thermal atomic layer deposition of Ru on itself. The slab was cut from the crystal at rev-vdW-DF2's lattice (a = 2.711, c = 4.276 Å), and is 6.4 Å thick, with its lowest 50% of atoms held. In rev-vdW-DF2's tests of this slab with Cl, CO and an adatom, a finer k-mesh than the energies' moved an energy of adsorption by up to 0.01 eV (0.5%), a wider cell (where the site was the same) by 0.01 eV (0.6%), and more held layers by 0.07 eV (3.3%), where the percentages are of those energies' mean size.", "method": "Plane-wave PAW DFT. rev-vdW-DF2 made the structures and vibrations, from starts that learned potentials proposed, and r²SCAN+rVV10, optB88-vdW and RPBE are single points on those structures. optB88-vdW is close kin to rev-vdW-DF2, so their agreement shows little, and RPBE has no dispersion, so it binds large fragments too weakly. A star marks what is adsorbed. Each fragment is alone in its cell on a clean face, where a film that grows is crowded and rough. Energies are electronic, with no zero-point energy unless they say so. The slab is Ru64, with its lowest 32 atoms held, in a cell of 1.02 nm² by 25 Å, with a dipole correction. Its k-mesh is 2×2 shifted for structures and 3×3 shifted for energies, which are extrapolated from a Gaussian smearing of 0.2 eV. Each energy had a search for lower electronic states. rev-vdW-DF2's also tested for a magnet, and the other methods have spin only where it found one. Free molecules and solids were relaxed in rev-vdW-DF2 too, in cells and meshes of their own, and each method has one cutoff for them and the slab. Atoms count as bonded within 1.22 times the sum of their covalent radii plus 0.1 Å, and hollows of different stacking aren't told apart. Wavenumbers are with the slab held still, so by the reduced mass the stretch of a bond to one of its atoms is too low, by up to about half where that atom is much the lighter.", "search": "The learned potential PET-MAD relaxed 112 starts, which were made by docking it at random sites. It then tried 64 changes to the lowest. Another learned potential relaxed 144 more starts. DFT relaxed 5 of the proposed structures.", "known_errors": ["Against 9 binding energies of H, O and small molecules on Ru, Rh and Ir, derived from measurements, the mean absolute error was 0.33 eV (29% of the mean size) in rev-vdW-DF2, 0.49 (43%) in r²SCAN+rVV10, 0.33 (29%) in optB88-vdW and 0.29 (25%) in RPBE. In rev-vdW-DF2, all of them were too strong. RPBE's error is mostly that of NH₃ and two alkanes, which it binds too weakly or not at all. In rev-vdW-DF2, 7 differences between them of over 0.2 eV (0.61 on average) were 25% off, and 100% had the right sign. So rev-vdW-DF2 missed our pass mark (0.2 eV and 25%, with differences under 50% off and 85% right in sign). Trends between faces are barely tested. No measured case had a halogen, a precursor or a large ligand, or was on Mo or a compound.", "A random 75 early fragments were searched again, about three times as hard and from another seed. In rev-vdW-DF2 that found a state over 0.1 eV lower (3% of a mean formation energy) in 6 of them, by at most 0.8 eV. The larger ones among them had had about 50 to 65 starts on PET-MAD, where later ones have 112."], "formation_energy_eV": {"reaction": "2 CH4(g) + H2O(g) → CH3CH2O* + 2.5 H2(g)", "rev-vdW-DF2": 0.7, "r²SCAN+rVV10": 0.72, "optB88-vdW": 0.62, "RPBE": 1.83, "range": "1.21 eV, 125% of their mean size (0.10 eV without RPBE)", "signs": "agree"}, "in_rev-vdW-DF2": {"bonded": "O to 3 Ru", "bonds_to_the_slab_Å": {"O8–Ru(s)": [2.15, 2.15, 2.15]}, "own_bonds_Å": {"C1–H2": 1.1, "C1–H3": 1.1, "C1–H4": 1.1, "C1–C5": 1.51, "C5–H6": 1.1, "C5–H7": 1.1, "C5–O8": 1.45}, "bader_charge_e": -0.46, "bader_charges_e": {"C1": 0.02, "H2": 0.01, "H3": 0.01, "H4": 0.01, "C5": 0.45, "H6": 0.03, "H7": 0.03, "O8": -1.01}, "work_function_eV": {"clean": 5.3, "with_it": 4.58}, "d_band_centre_of_the_bonded_atoms_when_clean_eV": -1.46, "largest_move_of_a_slab_atom_Å": 0.05, "wavenumbers_cm-1": "28 59 99 191 229 290 329 490 789 846 983 1070 1120 1245 1323 1354 1423 1429 1446 2932 2935 2975 3006 3012", "poses_and_their_eV_above_it_on_the_structures_mesh": [["O to 3 Ru", 0.0], ["O to 1 Ru", 0.59]], "structure_Å": "C1 0.00 0.00 3.46; H2 0.00 1.05 3.12; H3 -0.01 -0.01 4.57; H4 0.93 -0.48 3.12; C5 -1.21 -0.74 2.94; H6 -1.22 -1.79 3.25; H7 -2.15 -0.26 3.26; O8 -1.22 -0.73 1.49; Ru(s) -2.59 -1.52 0.03; Ru(s) 0.14 -1.52 0.03; Ru(s) -1.22 0.85 0.03"}, "run_times": ["a search for a fragment's poses with the learned potential PET-MAD (72 atoms): 322 s on 16 vCPUs (AMD EPYC).", "relaxations with a learned potential, and not DFT (72 atoms): 15 s on one shared H100.", "rev-vdW-DF2 relaxation of a slab, 6 runs (64 to 72 atoms): 29 to 241 s each on 16 vCPUs (AMD EPYC).", "rev-vdW-DF2 single point on a slab, with a search for lower electronic states, 3 runs (64 to 72 atoms): 18 to 428 s each on 16 vCPUs (AMD EPYC).", "r²SCAN+rVV10 single point on a slab, with a search for lower electronic states, 2 runs (64 to 72 atoms): 115 to 225 s each on 16 vCPUs (AMD EPYC).", "optB88-vdW single point on a slab, with a search for lower electronic states, 2 runs (64 to 72 atoms): 35 to 85 s each on 16 vCPUs (AMD EPYC).", "RPBE single point on a slab, with a search for lower electronic states, 2 runs (64 to 72 atoms): 31 to 44 s each on 16 vCPUs (AMD EPYC).", "rev-vdW-DF2 force constants of an adsorbate by finite differences in the DFT code, 2 runs (72 atoms): 532 to 552 s each on 16 vCPUs (AMD EPYC)."]}